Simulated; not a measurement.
{"formula": "Te3Se", "space_group": "Im-3m", "property": "plasma frequency and Fermi velocity", "method": {"name": "r²SCAN+rVV10", "program": "The DFT code and BoltzTraP2 26.3.1", "known_error": "In our tests on 28 metals, its plasma frequencies missed the measured ones by 13% in the median and were mostly too high, most of all in the magnets Fe and FeSn, at 1.7 and 2.6 times the measured."}, "notes": ["BoltzTraP2 interpolated the bands from 165 irreducible k-points. The sums over the Fermi surface are at 300 K, without spin–orbit coupling. The plasma frequency is Drude's, unscreened. All electrons are taken to have one mean free path λ, which isn't calculated. Correlations that make electrons heavier are left out."], "structure": {"cell": {"a": 6.169}, "sites": [["Te", "6b", 0, 0.5, 0.5], ["Se", "2a", 0, 0, 0]], "relaxed_in": "r²SCAN+rVV10", "starting_structure": "a calculated one from the Alexandria database"}, "values": {"plasma_frequency_eV": 10.22, "rms_fermi_velocity_1e5_m_per_s": 14.7, "resistivity_times_mean_free_path_1e-16_ohm_m2": 7.03}, "ground_state": {"method": "r²SCAN+rVV10", "program": "dft", "energy_above_hull_meV_per_atom": 122, "magnetic_order": "none"}, "notes_on_the_results": {"notes": ["On their own k-mesh, these sums have 0.54 states per eV and atom at the Fermi level."]}, "run_times": {"this_property": ["r²SCAN+rVV10 single point with band energies, 3 runs (4 atoms, 8×8×8 k-mesh): from 7 s (bands at 35 k-points) to 13 s (bands at 165 k-points) on 4 vCPUs (AMD EPYC), summing to 30 s.", "r²SCAN+rVV10 single point with band energies, 2 runs (4 atoms, 8×8×8 k-mesh, bands at 320 k-points): 7 s each on 16 vCPUs (AMD EPYC).", "BoltzTraP2, band interpolation and Boltzmann transport, 3 runs (4 atoms, 6 bands): from 8 s (165 irreducible k-points) to 9 s (72 irreducible k-points) on 4 vCPUs (AMD EPYC), summing to 26 s.", "Together these used 7.5 vCPU-minutes."]}}